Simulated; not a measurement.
{"material": "NiSi on CdSe(0001)", "family": "semiconductors under one contact", "design": {"semiconductor": "CdSe", "face": "(0001)", "contact": "NiSi"}, "name": "NiSi on CdSe(0001)", "semiconductor": "CdSe", "semiconductor_face": "(0001)", "contact": "NiSi", "contact_structure": "MnP type", "contact_space_group": "Pnma", "spin": "none, so any magnetic order is left out", "terminating_element": null, "segregated_element": null, "method": "Periodic cells of alternating semiconductor and contact, each with two interfaces and its own orientation of the contact, which takes the strain. The learned potential PET-MAD chose each cell's endings and arrangement. Our DFT code then relaxed all but the semiconductor's middle in r²SCAN (PAW, 480 eV). A barrier joins r²SCAN's Fermi level to the bulk's HSE06 band edges through the electrostatic potential in that middle, with spin–orbit coupling in the valence edge. It is the named face's, and the interface energy is the mean of that face's and the opposite one's. The interface energy is against the bulk semiconductor and the strained contact, whose strain energy is the learned potential's, at the chemical potentials given, which are in the middle of any range that is left free, and against the pure element for any added atoms. That with no reservoir has each cell at the potentials that favour it least, of those that the two crystals allow. A relaxation has settled once its forces are under 0.12 eV/Å and the next step promises under 0.03 eV, or once they are under 0.35 eV/Å and two steps have gained under 0.03 eV.", "check_against_measurements": {"summary": "The calculated electron barriers were compared with 84 published values, for cleanly laid metals and a few silicides on 16 semiconductors, and their difference between two semiconductors under one contact was 0.42 eV off (root mean square), or 0.38 eV without two partly finished cases. Diamond, SiC, GaN and ZnO were then set aside, as their barriers had been 0.6 to 1.2 eV off in separate checks of changing the contact, and on the other eleven it was 0.30 eV off, against 0.58 eV for predicting none, with barriers that were 0.16 eV too low on average, and nearly 0.4 eV on ZnS, ZnTe and CdTe. The difference between two contacts on one III–V crystal was worse than predicting none, and so was that between two nitrides or other such compounds on Si or Ge. On Ge, counting a later comparison, six of the seven contacts that were calculated under 0.35 eV measure 0.49 to 0.60. The ordered alloys, InAs, GaSb, AlSb, AlP, BP, BAs, BeTe, CdSe, the polar faces of CdS, compound contacts on any of these but Si and Ge, hole barriers, interface energies and the effect of changing the face are unchecked.", "properties": {"electron barrier": {"bar": "missed, with an error in a change of 0.42 eV, against a bar of 0.40 and 1.50 for predicting no change, once two partly finished cases are counted", "least_change_taken_as_resolved": "0.45 eV"}}, "failed": {"a barrier's change between two contacts on one III–V crystal": "an error in a change of 0.22 eV, against a bar of 0.40 and 0.17 for predicting no change", "a barrier's change between two nitrides or other such compounds on Si or Ge": "an error in a change of 0.36 eV, against a bar of 0.40 and 0.26 for predicting no change"}}, "notes": ["on this polar face the barrier is rough, as the potential's slope in the semiconductor's middle is followed in a straight line to the face", "every interface is clean and at 0 K; the search lets the outer 3 to 4 Å of each crystal mix, which for a reactive metal can take up most or all of the contact, as that may be only 11 Å thick", "the search is short and can miss the lowest arrangement, and the barriers have no image lowering or band bending", "the k-mesh is shifted to leave out the zone's centre, so states at a band's very edge aren't sampled; a negative barrier means that the Fermi level lies in the band, and its size is rough", "VASP supplied the band edges' small steps from the k-mesh to the true extrema, and the spin–orbit shift", "the search could add or remove outer atoms, so the element that meets the contact needn't be the one that usually ends this face"], "caution": "Some of these results are doubtful; see the notes after them.", "electron_barrier_eV": -0.2, "hole_barrier_eV": 1.62, "hse06_band_gap_eV": 1.41, "interface_energy_J_per_m2": 1.42, "interface_energy_with_no_reservoir_J_per_m2": 2.07, "values_are": "means over the cells", "cells_without_a_result": 0, "barrier_standard_error_eV": 0.17, "barrier_standard_error_is": "from these cells' scatter", "chemical_potentials_against_the_elements_eV": {"Cd": -0.76, "Se": -0.76, "Ni": -0.48, "Si": -0.48}, "cells": [{"contact_face": "(100)", "contact_strains_percent": [3.2, -0.8], "area_angstrom2": 114.5, "formula": "Cd49Ni84Se56Si72", "electron_barrier_eV": 0.03, "hole_barrier_eV": 1.38, "interface_energy_J_per_m2": 1.33, "rough_electron_barrier_at_the_opposite_face_eV": -0.1, "k_mesh": [4, 4, 1], "largest_force_eV_per_angstrom": 0.044, "relaxation_settled": true, "thickest_mixed_layer_angstrom": 0.0, "contact_atoms": 156, "contact_atoms_over_3.6_angstrom_from_the_semiconductors": 111, "structure_from_the_learned_potential": {"lattice_angstrom": [[-2.173, 11.292, 0.0], [-8.692, -7.528, 0.0], [3.621, -1.78, 42.123]], "species": ["Ni", "Ni", "Ni", "Ni", "Ni", "Ni", "Ni", "Ni", "Ni", "Ni", "Ni", "Ni", "Si", "Si", "Si", "Si", "Si", "Si", "Si", "Si", "Si", "Si", "Si", "Si", "Ni", "Ni", "Ni", "Ni", "Ni", "Ni", "Ni", "Ni", "Ni", "Ni", "Ni", "Ni", "Se", "Se", "Se", "Cd", "Se", "Se", "Cd", "Cd", "Cd", "Cd", "Cd", "Cd", "Se", "Se", "Se", "Se", "Se", "Se", "Se", "Cd", "Cd", "Cd", "Cd", "Cd", "Cd", "Cd", "Se", "Se", "Se", "Se", "Se", "Se", "Se", "Cd", "Cd", "Cd", "Cd", "Cd", "Cd", "Cd", "Se", "Se", "Se", "Se", "Se", "Se", "Se", "Cd", "Cd", "Cd", "Cd", "Cd", "Cd", "Cd", "Se", "Se", "Se", "Se", "Se", "Se", "Se", "Cd", "Cd", "Cd", "Cd", "Cd", "Cd", "Cd", "Se", "Se", "Se", "Se", "Se", "Se", "Se", "Cd", "Cd", "Cd", "Cd", "Cd", "Cd", "Cd", "Se", "Se", "Se", "Se", "Se", "Se", "Se", "Cd", "Cd", "Cd", "Cd", "Cd", "Cd", "Cd", "Se", "Se", "Se", "Se", "Se", "Se", "Se", "Se", "Se", "Ni", "Ni", "Ni", "Ni", "Ni", "Ni", "Ni", "Ni", "Ni", "Ni", "Ni", "Ni", "Si", "Si", "Si", "Si", "Si", "Si", "Si", "Si", "Si", "Si", "Si", "Si", "Ni", "Ni", "Ni", "Ni", "Ni", "Ni", "Ni", "Ni", "Ni", "Ni", "Ni", "Ni", "Si", "Si", "Si", "Si", "Si", "Si", "Si", "Si", "Si", "Si", "Si", "Si", "Ni", "Ni", "Ni", "Ni", "Ni", "Ni", "Ni", "Ni", "Ni", "Ni", "Ni", "Ni", "Si", "Si", "Si", "Si", "Si", "Si", "Si", "Si", "Si", "Si", "Si", "Si", "Ni", "Ni", "Ni", "Ni", "Ni", "Ni", "Ni", "Ni", "Ni", "Ni", "Ni", "Ni", "Si", "Si", "Si", "Si", "Si", "Si", "Si", "Si", "Si", "Si", "Si", "Si", "Ni", "Ni", "Ni", "Ni", "Ni", "Ni", "Ni", "Ni", "Ni", "Ni", "Ni", "Ni", "Si", "Si", "Si", "Si", "Si", "Si", "Si", "Si", "Si", "Si", "Si", "Si"], "cartesian_positions_angstrom": [[-5.0, 6.685, -16.243], [-2.751, 4.222, -16.231], [-4.974, -2.158, -16.212], [-7.072, 0.401, -16.206], [-9.303, 2.916, -16.187], [-0.586, 1.66, -16.179], [-7.731, 6.458, -16.147], [-5.522, 3.934, -16.151], [-7.737, -2.282, -16.128], [-9.933, 0.261, -16.125], [-3.317, 1.407, -16.12], [-1.213, -1.034, -16.097], [-2.923, 6.362, -15.272], [-7.217, 2.509, -15.232], [-4.982, -0.052, -15.224], [-9.384, -3.75, -15.218], [-5.066, 8.793, -15.186], [-9.385, 5.006, -15.179], [-3.869, 3.172, -14.595], [-6.166, 5.575, -14.587], [-8.3, -0.543, -14.567], [-6.205, -3.196, -14.55], [-10.47, 1.944, -14.442], [-1.73, 0.692, -14.418], [-2.288, 4.666, -13.774], [-4.551, 7.022, -13.769], [-4.552, -1.762, -13.727], [-8.757, 3.322, -13.725], [-6.603, 0.831, -13.729], [-8.748, -5.386, -13.723], [-5.927, 3.498, -13.652], [-1.677, 7.332, -13.655], [-3.846, 1.126, -13.647], [-1.697, -1.434, -13.608], [-8.226, -2.638, -13.613], [-8.15, 6.021, -13.606], [-4.332, 4.96, -12.576], [-6.562, -1.246, -12.542], [-6.57, 7.434, -12.494], [-10.812, 3.801, -12.068], [-1.156, 5.732, -12.059], [-5.364, 1.846, -12.029], [-2.039, 2.599, -11.999], [-8.721, 1.244, -11.994], [-3.288, -0.627, -11.684], [-3.437, 8.182, -11.687], [-7.546, -4.397, -11.66], [-7.58, 4.218, -11.634], [-2.219, 3.628, -9.444], [-8.677, 0.155, -9.442], [-0.012, -0.009, -9.367], [-6.647, -3.756, -9.276], [-4.268, -0.114, -9.263], [-4.247, 7.483, -9.271], [-6.565, 3.854, -9.233], [-8.799, -5.066, -8.36], [-2.053, 6.206, -8.462], [-6.583, -1.193, -8.465], [-8.709, 2.564, -8.358], [-2.09, -1.33, -8.348], [-4.349, 2.447, -8.436], [-6.57, 6.363, -8.425], [-8.692, -5.018, -5.757], [-2.173, 6.273, -5.757], [-6.519, -1.255, -5.757], [-8.692, 2.509, -5.757], [-2.173, -1.255, -5.757], [-4.346, 2.509, -5.757], [-6.519, 6.273, -5.757], [-6.519, -3.764, -4.877], [-8.692, 0.0, -4.877], [-4.346, 0.0, -4.877], [-6.519, 3.764, -4.877], [0.0, 0.0, -4.877], [-2.173, 3.764, -4.877], [-4.346, 7.528, -4.877], [-6.519, -3.764, -2.212], [-8.692, 0.0, -2.212], [-4.346, 0.0, -2.212], [-6.519, 3.764, -2.212], [0.0, 0.0, -2.212], [-2.173, 3.764, -2.212], [-4.346, 7.528, -2.212], [-8.692, -5.018, -1.332], [-2.173, 6.273, -1.332], [-6.519, -1.255, -1.332], [-8.692, 2.509, -1.332], [-2.173, -1.255, -1.332], [-4.346, 2.509, -1.332], [-6.519, 6.273, -1.332], [-8.692, -5.018, 1.332], [-2.173, 6.273, 1.332], [-6.519, -1.255, 1.332], [-8.692, 2.509, 1.332], [-2.173, -1.255, 1.332], [-4.346, 2.509, 1.332], [-6.519, 6.273, 1.332], [-6.519, -3.764, 2.212], [-8.692, 0.0, 2.212], [-4.346, 0.0, 2.212], [-6.519, 3.764, 2.212], [0.0, 0.0, 2.212], [-2.173, 3.764, 2.212], [-4.346, 7.528, 2.212], [-6.519, -3.764, 4.877], [-8.692, 0.0, 4.877], [-4.346, 0.0, 4.877], [-6.519, 3.764, 4.877], [0.0, 0.0, 4.877], [-2.173, 3.764, 4.877], [-4.346, 7.528, 4.877], [-8.692, -5.018, 5.757], [-2.173, 6.273, 5.757], [-6.519, -1.255, 5.757], [-8.692, 2.509, 5.757], [-2.173, -1.255, 5.757], [-4.346, 2.509, 5.757], [-6.519, 6.273, 5.757], [-8.727, -5.06, 8.461], [-2.215, 6.298, 8.475], [-6.456, -1.266, 8.417], [-8.776, 2.501, 8.483], [-2.165, -1.306, 8.39], [-4.263, 2.522, 8.395], [-6.507, 6.249, 8.438], [-6.52, 3.699, 9.077], [-4.283, 0.011, 9.199], [-8.666, -0.042, 9.21], [-6.553, -3.812, 9.226], [-2.131, 3.813, 9.375], [-4.385, 7.512, 9.465], [-0.088, -0.018, 9.544], [-3.542, 9.452, 11.629], [-5.876, 3.271, 11.706], [-8.265, -0.931, 11.78], [-5.918, -3.52, 11.818], [-3.814, 0.535, 11.87], [-2.384, 3.965, 12.094], [-8.858, -6.147, 12.101], [-4.705, 6.474, 12.162], [-8.977, 2.541, 12.234], [-2.942, -1.114, 13.252], [-5.358, 1.58, 13.253], [-2.272, 1.837, 13.262], [-7.287, -4.762, 13.273], [-9.573, -2.14, 13.285], [-4.515, 4.361, 13.287], [-3.127, 7.872, 13.306], [-7.389, 3.958, 13.312], [-2.344, 10.543, 13.363], [-6.826, -2.001, 13.364], [-6.73, 6.727, 13.394], [-8.963, 0.51, 13.442], [-5.105, -0.6, 14.009], [-0.65, 3.279, 14.162], [-9.398, 4.46, 14.194], [-2.895, 5.806, 14.219], [-5.164, 8.187, 14.24], [-7.328, 1.899, 14.263], [-3.982, 2.576, 14.782], [-1.825, 0.093, 14.82], [-6.172, 5.056, 14.875], [-6.144, -3.685, 14.876], [-1.866, 8.857, 14.909], [-8.352, -1.161, 14.923], [-5.608, 1.083, 15.718], [-3.543, -1.306, 15.724], [-1.321, 4.9, 15.765], [-7.83, -5.138, 15.763], [-3.538, 7.428, 15.796], [-7.838, 3.624, 15.798], [-1.903, 2.214, 15.785], [-4.082, 4.678, 15.81], [-6.264, -1.58, 15.815], [-10.629, 3.46, 15.847], [-6.282, 7.166, 15.884], [-8.498, 0.927, 15.908], [-1.458, 6.995, 16.774], [-5.746, 3.218, 16.707], [-3.628, 9.551, 16.73], [-7.952, 5.741, 16.762], [-3.563, 0.769, 16.699], [-7.935, -3.027, 16.733], [-2.496, 3.871, 17.404], [-6.836, 0.106, 17.391], [-4.687, 6.368, 17.429], [-9.038, 2.628, 17.44], [-4.686, -2.378, 17.395], [-0.336, 1.387, 17.406], [-9.525, -2.216, 18.31], [-5.169, 1.554, 18.285], [-3.036, 7.842, 18.311], [-7.344, 4.05, 18.307], [-3.019, -0.932, 18.293], [-7.36, -4.705, 18.31], [-4.573, 4.257, 18.36], [-8.921, 0.505, 18.388], [-6.765, 6.798, 18.383], [-2.425, 10.569, 18.374], [-6.759, -1.996, 18.375], [-2.407, 1.768, 18.363], [-2.915, 5.72, 19.265], [-7.248, 1.944, 19.267], [-5.105, 8.245, 19.267], [-9.43, 4.472, 19.269], [-5.094, -0.555, 19.268], [-0.745, 3.205, 19.274], [-3.998, 2.574, 19.952], [-8.349, -1.185, 19.958], [-6.169, 5.095, 19.943], [-1.833, 8.863, 19.944], [-6.182, -3.684, 19.96], [-1.835, 0.074, 19.957], [-1.327, 4.899, 20.846], [-5.665, 1.132, 20.844], [-3.504, 7.413, 20.839], [-7.839, 3.649, 20.839], [-3.501, -1.37, 20.85], [-7.844, -5.135, 20.851], [-4.098, 4.689, 20.906], [-8.446, 0.932, 20.913], [-6.28, 7.21, 20.913], [-10.616, 3.442, 20.915], [-6.274, -1.573, 20.922], [-1.922, 2.18, 20.919], [-1.428, 7.017, 21.8], [-5.768, 3.246, 21.798], [-3.592, 9.524, 21.81], [-7.94, 5.758, 21.808], [-3.592, 0.738, 21.817], [-7.942, -3.02, 21.818], [-2.516, 3.869, 22.49], [-6.857, 0.125, 22.498], [-4.694, 6.378, 22.48], [-9.015, 2.631, 22.49], [-4.685, -2.391, 22.503], [-0.325, 1.36, 22.503], [-9.545, -2.199, 23.374], [-5.189, 1.562, 23.387], [-3.02, 7.822, 23.376], [-7.348, 4.069, 23.388], [-3.004, -0.955, 23.392], [-7.351, -4.711, 23.388], [-4.595, 4.267, 23.446], [-8.94, 0.523, 23.447], [-6.762, 6.787, 23.453], [-2.396, 10.538, 23.459], [-6.763, -1.98, 23.459], [-2.403, 1.759, 23.457], [-2.942, 5.71, 24.324], [-7.267, 1.958, 24.368], [-5.091, 8.22, 24.345], [-9.416, 4.462, 24.362], [-5.083, -0.543, 24.362], [-0.743, 3.214, 24.337], [-4.003, 2.574, 25.033], [-8.38, -1.144, 25.02], [-6.177, 5.098, 25.04], [-1.834, 8.815, 25.035], [-6.168, -3.65, 25.029], [-1.791, 0.055, 25.034]]}, "structure_relaxed_in_r2scan": {"lattice_angstrom": [[-2.173, 11.292, 0.0], [-8.692, -7.528, 0.0], [3.626, -1.808, 42.154]], "species": ["Ni", "Ni", "Ni", "Ni", "Ni", "Ni", "Ni", "Ni", "Ni", "Ni", "Ni", "Ni", "Si", "Si", "Si", "Si", "Si", "Si", "Si", "Si", "Si", "Si", "Si", "Si", "Ni", "Ni", "Ni", "Ni", "Ni", "Ni", "Ni", "Ni", "Ni", "Ni", "Ni", "Ni", "Se", "Se", "Se", "Cd", "Se", "Se", "Cd", "Cd", "Cd", "Cd", "Cd", "Cd", "Se", "Se", "Se", "Se", "Se", "Se", "Se", "Cd", "Cd", "Cd", "Cd", "Cd", "Cd", "Cd", "Se", "Se", "Se", "Se", "Se", "Se", "Se", "Cd", "Cd", "Cd", "Cd", "Cd", "Cd", "Cd", "Se", "Se", "Se", "Se", "Se", "Se", "Se", "Cd", "Cd", "Cd", "Cd", "Cd", "Cd", "Cd", "Se", "Se", "Se", "Se", "Se", "Se", "Se", "Cd", "Cd", "Cd", "Cd", "Cd", "Cd", "Cd", "Se", "Se", "Se", "Se", "Se", "Se", "Se", "Cd", "Cd", "Cd", "Cd", "Cd", "Cd", "Cd", "Se", "Se", "Se", "Se", "Se", "Se", "Se", "Cd", "Cd", "Cd", "Cd", "Cd", "Cd", "Cd", "Se", "Se", "Se", "Se", "Se", "Se", "Se", "Se", "Se", "Ni", "Ni", "Ni", "Ni", "Ni", "Ni", "Ni", "Ni", "Ni", "Ni", "Ni", "Ni", "Si", "Si", "Si", "Si", "Si", "Si", "Si", "Si", "Si", "Si", "Si", "Si", "Ni", "Ni", "Ni", "Ni", "Ni", "Ni", "Ni", "Ni", "Ni", "Ni", "Ni", "Ni", "Si", "Si", "Si", "Si", "Si", "Si", "Si", "Si", "Si", "Si", "Si", "Si", "Ni", "Ni", "Ni", "Ni", "Ni", "Ni", "Ni", "Ni", "Ni", "Ni", "Ni", "Ni", "Si", "Si", "Si", "Si", "Si", "Si", "Si", "Si", "Si", "Si", "Si", "Si", "Ni", "Ni", "Ni", "Ni", "Ni", "Ni", "Ni", "Ni", "Ni", "Ni", "Ni", "Ni", "Si", "Si", "Si", "Si", "Si", "Si", "Si", "Si", "Si", "Si", "Si", "Si", "Ni", "Ni", "Ni", "Ni", "Ni", "Ni", "Ni", "Ni", "Ni", "Ni", "Ni", "Ni", "Si", "Si", "Si", "Si", "Si", "Si", "Si", "Si", "Si", "Si", "Si", "Si"], "cartesian_positions_angstrom": [[-5.0, 6.7, -16.286], [-2.753, 4.195, -16.264], [-4.957, -2.153, -16.261], [-7.104, 0.412, -16.238], [-9.318, 2.935, -16.212], [-0.578, 1.648, -16.203], [-7.711, 6.476, -16.194], [-5.511, 3.944, -16.199], [-7.732, -2.271, -16.168], [-9.923, 0.268, -16.16], [-3.313, 1.412, -16.156], [-1.209, -1.022, -16.127], [-2.916, 6.346, -15.32], [-7.232, 2.523, -15.258], [-5.007, -0.037, -15.273], [-9.378, -3.759, -15.239], [-5.055, 8.802, -15.205], [-9.37, 5.02, -15.206], [-3.892, 3.156, -14.608], [-6.164, 5.59, -14.625], [-8.318, -0.553, -14.574], [-6.194, -3.201, -14.588], [-10.486, 1.948, -14.462], [-1.73, 0.683, -14.436], [-2.307, 4.657, -13.812], [-4.531, 7.006, -13.825], [-4.569, -1.74, -13.784], [-8.773, 3.312, -13.752], [-6.612, 0.827, -13.76], [-8.76, -5.402, -13.744], [-5.956, 3.537, -13.691], [-1.702, 7.34, -13.701], [-3.843, 1.096, -13.703], [-1.697, -1.426, -13.639], [-8.194, -2.66, -13.643], [-8.136, 6.026, -13.647], [-4.345, 4.956, -12.616], [-6.569, -1.248, -12.578], [-6.548, 7.468, -12.541], [-10.823, 3.775, -12.064], [-1.153, 5.778, -12.115], [-5.305, 1.858, -12.096], [-2.03, 2.626, -12.041], [-8.708, 1.235, -12.027], [-3.319, -0.636, -11.715], [-3.477, 8.164, -11.718], [-7.522, -4.4, -11.692], [-7.576, 4.212, -11.672], [-2.221, 3.639, -9.435], [-8.674, 0.149, -9.418], [-0.006, -0.007, -9.339], [-6.651, -3.768, -9.278], [-4.257, -0.118, -9.268], [-4.237, 7.483, -9.271], [-6.571, 3.859, -9.253], [-8.808, -5.064, -8.367], [-2.044, 6.195, -8.47], [-6.574, -1.202, -8.487], [-8.706, 2.564, -8.364], [-2.079, -1.33, -8.354], [-4.362, 2.452, -8.457], [-6.559, 6.369, -8.436], [-8.692, -5.018, -5.757], [-2.173, 6.273, -5.757], [-6.519, -1.255, -5.757], [-8.692, 2.509, -5.757], [-2.173, -1.255, -5.757], [-4.346, 2.509, -5.757], [-6.519, 6.273, -5.757], [-6.519, -3.764, -4.877], [-8.692, 0.0, -4.877], [-4.346, 0.0, -4.877], [-6.519, 3.764, -4.877], [0.0, 0.0, -4.877], [-2.173, 3.764, -4.877], [-4.346, 7.528, -4.877], [-6.519, -3.764, -2.212], [-8.692, 0.0, -2.212], [-4.346, 0.0, -2.212], [-6.519, 3.764, -2.212], [0.0, 0.0, -2.212], [-2.173, 3.764, -2.212], [-4.346, 7.528, -2.212], [-8.692, -5.018, -1.332], [-2.173, 6.273, -1.332], [-6.519, -1.255, -1.332], [-8.692, 2.509, -1.332], [-2.173, -1.255, -1.332], [-4.346, 2.509, -1.332], [-6.519, 6.273, -1.332], [-8.692, -5.018, 1.332], [-2.173, 6.273, 1.332], [-6.519, -1.255, 1.332], [-8.692, 2.509, 1.332], [-2.173, -1.255, 1.332], [-4.346, 2.509, 1.332], [-6.519, 6.273, 1.332], [-6.519, -3.764, 2.212], [-8.692, 0.0, 2.212], [-4.346, 0.0, 2.212], [-6.519, 3.764, 2.212], [0.0, 0.0, 2.212], [-2.173, 3.764, 2.212], [-4.346, 7.528, 2.212], [-6.519, -3.764, 4.877], [-8.692, 0.0, 4.877], [-4.346, 0.0, 4.877], [-6.519, 3.764, 4.877], [0.0, 0.0, 4.877], [-2.173, 3.764, 4.877], [-4.346, 7.528, 4.877], [-8.692, -5.018, 5.757], [-2.173, 6.273, 5.757], [-6.519, -1.255, 5.757], [-8.692, 2.509, 5.757], [-2.173, -1.255, 5.757], [-4.346, 2.509, 5.757], [-6.519, 6.273, 5.757], [-8.723, -5.044, 8.444], [-2.23, 6.318, 8.458], [-6.489, -1.243, 8.411], [-8.795, 2.518, 8.46], [-2.188, -1.274, 8.364], [-4.278, 2.551, 8.381], [-6.504, 6.273, 8.426], [-6.543, 3.724, 9.098], [-4.312, 0.034, 9.181], [-8.698, -0.017, 9.266], [-6.551, -3.792, 9.245], [-2.13, 3.827, 9.372], [-4.39, 7.552, 9.486], [-0.112, -0.014, 9.555], [-3.516, 9.412, 11.598], [-5.888, 3.24, 11.7], [-8.256, -0.912, 11.808], [-5.893, -3.558, 11.839], [-3.807, 0.495, 11.865], [-2.373, 3.906, 12.093], [-8.874, -6.192, 12.111], [-4.655, 6.425, 12.154], [-8.98, 2.578, 12.229], [-2.898, -1.137, 13.237], [-5.339, 1.572, 13.233], [-2.284, 1.79, 13.272], [-7.287, -4.792, 13.28], [-9.575, -2.16, 13.282], [-4.526, 4.332, 13.306], [-3.092, 7.831, 13.309], [-7.402, 3.991, 13.31], [-2.333, 10.509, 13.377], [-6.812, -2.028, 13.353], [-6.68, 6.71, 13.402], [-8.954, 0.545, 13.447], [-5.104, -0.632, 13.939], [-0.636, 3.268, 14.113], [-9.4, 4.447, 14.186], [-2.884, 5.77, 14.189], [-5.13, 8.168, 14.219], [-7.301, 1.914, 14.232], [-3.971, 2.552, 14.747], [-1.814, 0.07, 14.806], [-6.156, 5.038, 14.868], [-6.133, -3.707, 14.846], [-1.856, 8.837, 14.915], [-8.345, -1.171, 14.875], [-5.602, 1.045, 15.688], [-3.548, -1.329, 15.7], [-1.308, 4.875, 15.758], [-7.834, -5.153, 15.76], [-3.527, 7.397, 15.8], [-7.836, 3.603, 15.803], [-1.885, 2.202, 15.763], [-4.063, 4.651, 15.798], [-6.25, -1.588, 15.791], [-10.618, 3.444, 15.844], [-6.267, 7.166, 15.873], [-8.46, 0.914, 15.89], [-1.446, 6.976, 16.756], [-5.746, 3.175, 16.692], [-3.64, 9.524, 16.712], [-7.949, 5.719, 16.748], [-3.567, 0.748, 16.686], [-7.921, -3.037, 16.713], [-2.49, 3.848, 17.404], [-6.823, 0.088, 17.387], [-4.681, 6.338, 17.429], [-9.034, 2.6, 17.438], [-4.687, -2.394, 17.391], [-0.337, 1.366, 17.406], [-9.508, -2.224, 18.301], [-5.151, 1.545, 18.293], [-3.021, 7.83, 18.311], [-7.332, 4.039, 18.312], [-3.008, -0.937, 18.29], [-7.344, -4.713, 18.3], [-4.571, 4.222, 18.348], [-8.918, 0.476, 18.376], [-6.76, 6.765, 18.369], [-2.424, 10.537, 18.357], [-6.762, -2.025, 18.369], [-2.409, 1.738, 18.354], [-2.897, 5.703, 19.258], [-7.226, 1.924, 19.253], [-5.091, 8.236, 19.253], [-9.415, 4.459, 19.255], [-5.083, -0.571, 19.252], [-0.73, 3.189, 19.26], [-3.981, 2.559, 19.959], [-8.333, -1.204, 19.958], [-6.148, 5.08, 19.946], [-1.814, 8.847, 19.945], [-6.164, -3.699, 19.956], [-1.82, 0.058, 19.956], [-1.321, 4.865, 20.847], [-5.663, 1.103, 20.848], [-3.501, 7.389, 20.837], [-7.835, 3.62, 20.834], [-3.501, -1.396, 20.847], [-7.838, -5.166, 20.85], [-4.083, 4.676, 20.904], [-8.43, 0.916, 20.899], [-6.264, 7.199, 20.901], [-10.603, 3.43, 20.9], [-6.26, -1.587, 20.911], [-1.905, 2.165, 20.914], [-1.424, 6.989, 21.776], [-5.766, 3.221, 21.786], [-3.596, 9.504, 21.789], [-7.934, 5.733, 21.792], [-3.59, 0.713, 21.802], [-7.936, -3.05, 21.8], [-2.514, 3.833, 22.486], [-6.853, 0.096, 22.503], [-4.695, 6.359, 22.477], [-9.015, 2.602, 22.489], [-4.682, -2.41, 22.499], [-0.316, 1.329, 22.5], [-9.529, -2.217, 23.372], [-5.172, 1.551, 23.377], [-3.004, 7.813, 23.369], [-7.332, 4.056, 23.378], [-2.992, -0.966, 23.39], [-7.334, -4.732, 23.388], [-4.591, 4.242, 23.441], [-8.941, 0.484, 23.434], [-6.76, 6.762, 23.446], [-2.401, 10.507, 23.448], [-6.755, -2.022, 23.446], [-2.394, 1.722, 23.449], [-2.925, 5.693, 24.295], [-7.257, 1.936, 24.351], [-5.079, 8.207, 24.335], [-9.396, 4.431, 24.353], [-5.078, -0.552, 24.354], [-0.723, 3.196, 24.323], [-3.988, 2.551, 25.026], [-8.358, -1.16, 25.016], [-6.168, 5.079, 25.039], [-1.811, 8.806, 25.022], [-6.163, -3.672, 25.042], [-1.783, 0.027, 25.044]]}}, {"contact_face": "(101)", "contact_strains_percent": [-0.4, -2.6], "area_angstrom2": 98.1, "formula": "Cd42Ni56Se50Si52", "electron_barrier_eV": -0.54, "hole_barrier_eV": 1.96, "interface_energy_J_per_m2": 1.43, "rough_electron_barrier_at_the_opposite_face_eV": 0.17, "depth_of_the_deepest_atom_whose_bonding_differs_from_the_bulks_angstrom": 4.0, "k_mesh": [4, 2, 1], "largest_force_eV_per_angstrom": 0.05, "relaxation_settled": true, "thickest_mixed_layer_angstrom": 0.0, "contact_atoms": 108, "contact_atoms_over_3.6_angstrom_from_the_semiconductors": 74, "structure_from_the_learned_potential": {"lattice_angstrom": [[0.0, 7.528, 0.0], [-13.038, 0.0, 0.0], [1.816, -2.233, 40.173]], "species": ["Ni", "Ni", "Ni", "Ni", "Ni", "Ni", "Ni", "Ni", "Si", "Si", "Si", "Si", "Si", "Si", "Si", "Si", "Si", "Si", "Si", "Si", "Si", "Si", "Ni", "Si", "Si", "Ni", "Ni", "Ni", "Ni", "Ni", "Ni", "Ni", "Se", "Se", "Se", "Se", "Se", "Se", "Cd", "Cd", "Cd", "Cd", "Cd", "Cd", "Se", "Se", "Se", "Se", "Se", "Se", "Cd", "Cd", "Cd", "Cd", "Cd", "Cd", "Se", "Se", "Se", "Se", "Se", "Se", "Cd", "Cd", "Cd", "Cd", "Cd", "Cd", "Se", "Se", "Se", "Se", "Se", "Se", "Cd", "Cd", "Cd", "Cd", "Cd", "Cd", "Se", "Se", "Se", "Se", "Se", "Se", "Cd", "Cd", "Cd", "Cd", "Cd", "Cd", "Se", "Se", "Se", "Se", "Se", "Se", "Cd", "Cd", "Cd", "Cd", "Cd", "Cd", "Se", "Se", "Se", "Se", "Se", "Se", "Cd", "Cd", "Cd", "Cd", "Cd", "Cd", "Se", "Se", "Se", "Se", "Se", "Se", "Se", "Se", "Si", "Si", "Si", "Si", "Ni", "Ni", "Ni", "Ni", "Ni", "Ni", "Ni", "Ni", "Ni", "Ni", "Ni", "Ni", "Ni", "Ni", "Ni", "Ni", "Si", "Si", "Si", "Si", "Si", "Si", "Si", "Si", "Si", "Si", "Si", "Si", "Si", "Si", "Si", "Si", "Ni", "Ni", "Ni", "Ni", "Ni", "Ni", "Ni", "Ni", "Ni", "Ni", "Ni", "Ni", "Ni", "Ni", "Ni", "Ni", "Si", "Si", "Si", "Si", "Si", "Si", "Si", "Si", "Si", "Si", "Si", "Si", "Si", "Si", "Si", "Si", "Ni", "Ni", "Ni", "Ni", "Ni", "Ni", "Ni", "Ni"], "cartesian_positions_angstrom": [[-4.34, 7.537, -17.602], [-7.579, 7.534, -17.456], [-1.081, 7.534, -17.467], [-10.861, 7.53, -17.404], [-5.961, 3.692, -17.52], [-2.71, 3.688, -17.533], [-9.205, 3.696, -17.402], [-12.504, 3.697, -17.407], [-4.334, 5.282, -17.377], [-7.565, 5.296, -17.228], [-1.108, 5.294, -17.242], [-10.856, 5.285, -17.175], [-4.337, 2.185, -16.748], [-10.857, 2.183, -16.518], [-7.533, 2.186, -16.563], [-1.132, 2.189, -16.572], [-5.89, 0.33, -15.848], [-2.768, 0.343, -15.878], [-12.541, 0.294, -15.707], [-9.175, 0.3, -15.715], [-5.869, 4.677, -15.378], [-2.788, 4.648, -15.391], [-4.306, 6.272, -15.344], [-9.156, 4.767, -15.291], [-12.564, 4.774, -15.292], [-7.43, 6.285, -15.144], [-1.272, 6.282, -15.152], [-10.854, 6.293, -15.108], [-9.164, 2.53, -15.071], [-12.549, 2.532, -15.071], [-5.811, 2.49, -15.099], [-2.853, 2.477, -15.099], [-4.34, 2.413, -13.125], [-6.773, 6.354, -12.834], [-1.94, 6.361, -12.841], [-8.778, 2.523, -12.775], [-12.951, 2.529, -12.775], [-10.872, 6.376, -12.748], [-4.356, 7.413, -12.234], [-2.137, 3.806, -12.088], [-6.547, 3.797, -12.091], [-10.862, 3.885, -11.831], [-8.795, 0.099, -11.71], [-12.95, 0.103, -11.716], [-4.349, 7.502, -9.496], [-2.225, 3.748, -9.402], [-6.467, 3.746, -9.404], [-10.866, 3.792, -9.207], [-8.663, 0.026, -9.12], [-13.073, 0.027, -9.125], [-10.868, 6.303, -8.378], [-13.093, 2.584, -8.398], [-6.437, 6.236, -8.425], [-8.637, 2.585, -8.398], [-2.258, 6.238, -8.425], [-4.346, 2.434, -8.428], [-10.865, 6.273, -5.757], [-13.038, 2.509, -5.757], [-6.519, 6.273, -5.757], [-8.692, 2.509, -5.757], [-2.173, 6.273, -5.757], [-4.346, 2.509, -5.757], [-8.692, 7.528, -4.877], [-10.865, 3.764, -4.877], [-4.346, 7.528, -4.877], [-6.519, 3.764, -4.877], [0.0, 0.0, -4.877], [-2.173, 3.764, -4.877], [-8.692, 7.528, -2.212], [-10.865, 3.764, -2.212], [-4.346, 7.528, -2.212], [-6.519, 3.764, -2.212], [0.0, 0.0, -2.212], [-2.173, 3.764, -2.212], [-10.865, 6.273, -1.332], [-13.038, 2.509, -1.332], [-6.519, 6.273, -1.332], [-8.692, 2.509, -1.332], [-2.173, 6.273, -1.332], [-4.346, 2.509, -1.332], [-10.865, 6.273, 1.332], [-13.038, 2.509, 1.332], [-6.519, 6.273, 1.332], [-8.692, 2.509, 1.332], [-2.173, 6.273, 1.332], [-4.346, 2.509, 1.332], [-8.692, 7.528, 2.212], [-10.865, 3.764, 2.212], [-4.346, 7.528, 2.212], [-6.519, 3.764, 2.212], [0.0, 0.0, 2.212], [-2.173, 3.764, 2.212], [-8.692, 7.528, 4.877], [-10.865, 3.764, 4.877], [-4.346, 7.528, 4.877], [-6.519, 3.764, 4.877], [0.0, 0.0, 4.877], [-2.173, 3.764, 4.877], [-10.865, 6.273, 5.757], [-13.038, 2.509, 5.757], [-6.519, 6.273, 5.757], [-8.692, 2.509, 5.757], [-2.173, 6.273, 5.757], [-4.346, 2.509, 5.757], [-10.9, 6.281, 8.468], [-13.21, 2.534, 8.399], [-6.357, 6.348, 8.501], [-8.622, 2.543, 8.409], [-2.324, 6.291, 8.514], [-4.251, 2.413, 8.42], [-8.633, -0.02, 8.844], [-0.113, 0.008, 8.976], [-10.954, 3.652, 8.94], [-4.297, 0.11, 9.783], [-6.328, 3.802, 9.197], [-2.339, 3.879, 9.672], [-4.41, 4.06, 11.479], [-0.436, 4.01, 11.546], [-7.812, 3.99, 11.6], [-10.303, 3.973, 11.607], [-4.152, 0.64, 12.528], [-0.876, 0.682, 12.669], [-7.422, 0.709, 12.716], [-10.668, 0.721, 12.746], [-4.163, 5.219, 13.438], [-0.878, 5.234, 13.432], [-7.426, 5.279, 13.538], [-10.651, 5.274, 13.574], [-2.531, 6.79, 13.59], [-5.771, 6.815, 13.625], [-4.19, 2.89, 13.593], [-12.29, 6.812, 13.659], [-0.861, 2.914, 13.655], [-9.041, 6.841, 13.711], [-7.373, 2.952, 13.706], [-10.694, 2.955, 13.732], [-2.519, 4.654, 14.992], [-5.78, 4.659, 15.029], [-12.317, 4.663, 15.05], [-9.028, 4.672, 15.092], [-4.15, 0.829, 15.103], [-0.906, 0.831, 15.08], [-7.403, 0.845, 15.106], [-10.663, 0.845, 15.128], [-2.537, 2.432, 15.195], [-9.029, 2.445, 15.264], [-5.757, 2.431, 15.248], [-12.315, 2.429, 15.269], [-2.531, 6.844, 15.865], [-5.778, 6.849, 15.886], [-12.3, 6.855, 15.907], [-9.033, 6.866, 15.948], [-0.902, 4.942, 16.645], [-4.147, 4.938, 16.637], [-7.393, 4.95, 16.687], [-10.673, 4.946, 16.684], [-7.412, 1.826, 17.227], [-10.654, 1.831, 17.24], [-0.892, 1.82, 17.215], [-4.155, 1.814, 17.217], [-5.778, 3.416, 17.404], [-9.03, 3.426, 17.436], [-12.296, 3.419, 17.409], [-2.526, 3.414, 17.38], [-7.395, 7.127, 17.513], [-10.67, 7.128, 17.516], [-0.896, 7.122, 17.478], [-4.16, 7.114, 17.484], [-5.81, 1.198, 18.857], [-9.032, 1.202, 18.886], [-12.272, 1.198, 18.852], [-2.526, 1.196, 18.827], [-7.417, 4.915, 18.958], [-10.654, 4.915, 18.954], [-0.879, 4.906, 18.911], [-4.168, 4.904, 18.91], [-5.789, 6.501, 19.141], [-9.034, 6.51, 19.164], [-12.291, 6.5, 19.129], [-2.524, 6.482, 19.076], [-5.807, 3.378, 19.682], [-9.036, 3.382, 19.722], [-12.272, 3.38, 19.682], [-2.525, 3.388, 19.66], [-7.413, 1.478, 20.501], [-10.659, 1.477, 20.494], [-0.877, 1.482, 20.4], [-4.165, 1.482, 20.41], [-7.417, 5.904, 21.154], [-10.655, 5.906, 21.142], [-0.867, 5.913, 21.065], [-4.172, 5.911, 21.064], [-5.782, -0.032, 21.291], [-9.036, -0.032, 21.335], [-12.291, -0.032, 21.281], [-2.519, -0.026, 21.177], [-7.407, 3.666, 21.33], [-10.667, 3.666, 21.325], [-0.874, 3.674, 21.242], [-4.171, 3.673, 21.247]]}, "structure_relaxed_in_r2scan": {"lattice_angstrom": [[0.0, 7.528, 0.0], [-13.038, 0.0, 0.0], [1.817, -2.248, 40.166]], "species": ["Ni", "Ni", "Ni", "Ni", "Ni", "Ni", "Ni", "Ni", "Si", "Si", "Si", "Si", "Si", "Si", "Si", "Si", "Si", "Si", "Si", "Si", "Si", "Si", "Ni", "Si", "Si", "Ni", "Ni", "Ni", "Ni", "Ni", "Ni", "Ni", "Se", "Se", "Se", "Se", "Se", "Se", "Cd", "Cd", "Cd", "Cd", "Cd", "Cd", "Se", "Se", "Se", "Se", "Se", "Se", "Cd", "Cd", "Cd", "Cd", "Cd", "Cd", "Se", "Se", "Se", "Se", "Se", "Se", "Cd", "Cd", "Cd", "Cd", "Cd", "Cd", "Se", "Se", "Se", "Se", "Se", "Se", "Cd", "Cd", "Cd", "Cd", "Cd", "Cd", "Se", "Se", "Se", "Se", "Se", "Se", "Cd", "Cd", "Cd", "Cd", "Cd", "Cd", "Se", "Se", "Se", "Se", "Se", "Se", "Cd", "Cd", "Cd", "Cd", "Cd", "Cd", "Se", "Se", "Se", "Se", "Se", "Se", "Cd", "Cd", "Cd", "Cd", "Cd", "Cd", "Se", "Se", "Se", "Se", "Se", "Se", "Se", "Se", "Si", "Si", "Si", "Si", "Ni", "Ni", "Ni", "Ni", "Ni", "Ni", "Ni", "Ni", "Ni", "Ni", "Ni", "Ni", "Ni", "Ni", "Ni", "Ni", "Si", "Si", "Si", "Si", "Si", "Si", "Si", "Si", "Si", "Si", "Si", "Si", "Si", "Si", "Si", "Si", "Ni", "Ni", "Ni", "Ni", "Ni", "Ni", "Ni", "Ni", "Ni", "Ni", "Ni", "Ni", "Ni", "Ni", "Ni", "Ni", "Si", "Si", "Si", "Si", "Si", "Si", "Si", "Si", "Si", "Si", "Si", "Si", "Si", "Si", "Si", "Si", "Ni", "Ni", "Ni", "Ni", "Ni", "Ni", "Ni", "Ni"], "cartesian_positions_angstrom": [[-4.339, 7.513, -17.595], [-7.573, 7.529, -17.459], [-1.097, 7.53, -17.467], [-10.859, 7.514, -17.415], [-5.947, 3.682, -17.516], [-2.729, 3.682, -17.522], [-9.201, 3.689, -17.402], [-12.514, 3.688, -17.405], [-4.338, 5.273, -17.35], [-7.555, 5.285, -17.225], [-1.122, 5.286, -17.233], [-10.858, 5.27, -17.167], [-4.338, 2.136, -16.77], [-10.857, 2.159, -16.518], [-7.525, 2.18, -16.551], [-1.15, 2.181, -16.557], [-5.905, 0.333, -15.812], [-2.77, 0.331, -15.816], [-12.538, 0.306, -15.723], [-9.18, 0.304, -15.721], [-5.908, 4.685, -15.363], [-2.764, 4.686, -15.367], [-4.339, 6.274, -15.339], [-9.154, 4.767, -15.301], [-12.565, 4.764, -15.306], [-7.473, 6.295, -15.152], [-1.201, 6.297, -15.157], [-10.862, 6.286, -15.106], [-9.17, 2.544, -15.094], [-12.545, 2.544, -15.097], [-5.783, 2.498, -15.125], [-2.891, 2.499, -15.13], [-4.336, 2.385, -13.155], [-6.771, 6.369, -12.797], [-1.916, 6.371, -12.806], [-8.794, 2.539, -12.768], [-12.926, 2.541, -12.771], [-10.864, 6.377, -12.713], [-4.345, 7.383, -12.279], [-2.143, 3.806, -12.144], [-6.536, 3.802, -12.145], [-10.86, 3.895, -11.816], [-8.795, 0.121, -11.716], [-12.935, 0.123, -11.718], [-4.345, 7.506, -9.488], [-2.224, 3.75, -9.414], [-6.465, 3.748, -9.414], [-10.864, 3.794, -9.177], [-8.658, 0.031, -9.109], [-13.072, 0.031, -9.112], [-10.866, 6.312, -8.395], [-13.101, 2.59, -8.416], [-6.432, 6.236, -8.452], [-8.627, 2.59, -8.416], [-2.26, 6.236, -8.451], [-4.345, 2.437, -8.453], [-10.865, 6.273, -5.757], [-13.038, 2.509, -5.757], [-6.519, 6.273, -5.757], [-8.692, 2.509, -5.757], [-2.173, 6.273, -5.757], [-4.346, 2.509, -5.757], [-8.692, 7.528, -4.877], [-10.865, 3.764, -4.877], [-4.346, 7.528, -4.877], [-6.519, 3.764, -4.877], [0.0, 0.0, -4.877], [-2.173, 3.764, -4.877], [-8.692, 7.528, -2.212], [-10.865, 3.764, -2.212], [-4.346, 7.528, -2.212], [-6.519, 3.764, -2.212], [0.0, 0.0, -2.212], [-2.173, 3.764, -2.212], [-10.865, 6.273, -1.332], [-13.038, 2.509, -1.332], [-6.519, 6.273, -1.332], [-8.692, 2.509, -1.332], [-2.173, 6.273, -1.332], [-4.346, 2.509, -1.332], [-10.865, 6.273, 1.332], [-13.038, 2.509, 1.332], [-6.519, 6.273, 1.332], [-8.692, 2.509, 1.332], [-2.173, 6.273, 1.332], [-4.346, 2.509, 1.332], [-8.692, 7.528, 2.212], [-10.865, 3.764, 2.212], [-4.346, 7.528, 2.212], [-6.519, 3.764, 2.212], [0.0, 0.0, 2.212], [-2.173, 3.764, 2.212], [-8.692, 7.528, 4.877], [-10.865, 3.764, 4.877], [-4.346, 7.528, 4.877], [-6.519, 3.764, 4.877], [0.0, 0.0, 4.877], [-2.173, 3.764, 4.877], [-10.865, 6.273, 5.757], [-13.038, 2.509, 5.757], [-6.519, 6.273, 5.757], [-8.692, 2.509, 5.757], [-2.173, 6.273, 5.757], [-4.346, 2.509, 5.757], [-10.891, 6.278, 8.451], [-13.195, 2.521, 8.386], [-6.366, 6.352, 8.478], [-8.615, 2.538, 8.388], [-2.315, 6.3, 8.485], [-4.266, 2.429, 8.396], [-8.629, -0.016, 8.888], [-0.106, -0.003, 9.006], [-10.946, 3.647, 8.969], [-4.299, 0.121, 9.785], [-6.318, 3.815, 9.271], [-2.336, 3.882, 9.669], [-4.381, 4.071, 11.469], [-0.433, 4.01, 11.536], [-7.806, 3.979, 11.594], [-10.374, 3.962, 11.607], [-4.158, 0.618, 12.516], [-0.879, 0.671, 12.668], [-7.422, 0.697, 12.711], [-10.672, 0.712, 12.751], [-4.162, 5.252, 13.436], [-0.886, 5.262, 13.417], [-7.414, 5.288, 13.512], [-10.665, 5.284, 13.568], [-2.533, 6.802, 13.625], [-5.777, 6.828, 13.658], [-4.192, 2.896, 13.575], [-12.292, 6.825, 13.689], [-0.867, 2.923, 13.653], [-9.042, 6.838, 13.722], [-7.375, 2.952, 13.698], [-10.696, 2.956, 13.735], [-2.52, 4.654, 14.999], [-5.77, 4.655, 15.028], [-12.333, 4.66, 15.052], [-9.022, 4.668, 15.083], [-4.151, 0.841, 15.107], [-0.91, 0.84, 15.1], [-7.403, 0.848, 15.126], [-10.662, 0.844, 15.152], [-2.541, 2.433, 15.183], [-9.029, 2.44, 15.26], [-5.758, 2.428, 15.242], [-12.319, 2.423, 15.266], [-2.535, 6.848, 15.878], [-5.776, 6.85, 15.896], [-12.302, 6.854, 15.916], [-9.03, 6.856, 15.943], [-0.91, 4.945, 16.642], [-4.149, 4.945, 16.634], [-7.391, 4.951, 16.673], [-10.677, 4.945, 16.662], [-7.413, 1.838, 17.226], [-10.658, 1.844, 17.239], [-0.896, 1.834, 17.213], [-4.157, 1.82, 17.205], [-5.779, 3.421, 17.427], [-9.033, 3.432, 17.456], [-12.298, 3.426, 17.43], [-2.533, 3.421, 17.402], [-7.402, 7.131, 17.522], [-10.665, 7.13, 17.52], [-0.895, 7.128, 17.491], [-4.165, 7.115, 17.506], [-5.807, 1.196, 18.853], [-9.033, 1.2, 18.886], [-12.274, 1.196, 18.853], [-2.528, 1.195, 18.817], [-7.416, 4.905, 18.947], [-10.658, 4.909, 18.939], [-0.885, 4.896, 18.905], [-4.166, 4.894, 18.908], [-5.791, 6.491, 19.135], [-9.035, 6.498, 19.151], [-12.293, 6.49, 19.118], [-2.525, 6.476, 19.072], [-5.807, 3.379, 19.7], [-9.038, 3.388, 19.739], [-12.272, 3.382, 19.698], [-2.525, 3.385, 19.672], [-7.412, 1.475, 20.499], [-10.664, 1.476, 20.493], [-0.883, 1.488, 20.402], [-4.164, 1.486, 20.409], [-7.415, 5.899, 21.145], [-10.665, 5.899, 21.135], [-0.881, 5.908, 21.061], [-4.163, 5.91, 21.066], [-5.784, -0.033, 21.28], [-9.041, -0.03, 21.32], [-12.299, -0.034, 21.27], [-2.52, -0.015, 21.157], [-7.407, 3.661, 21.345], [-10.671, 3.661, 21.342], [-0.88, 3.671, 21.246], [-4.165, 3.672, 21.249]]}}, {"contact_face": "(010)", "contact_strains_percent": [3.2, -2.5], "area_angstrom2": 114.5, "formula": "Cd49Ni72Se58Si71", "electron_barrier_eV": -0.09, "hole_barrier_eV": 1.51, "interface_energy_J_per_m2": 1.49, "rough_electron_barrier_at_the_opposite_face_eV": 0.04, "depth_of_the_deepest_atom_whose_bonding_differs_from_the_bulks_angstrom": 3.4, "k_mesh": [4, 4, 1], "largest_force_eV_per_angstrom": 0.076, "relaxation_settled": true, "thickest_mixed_layer_angstrom": 0.0, "contact_atoms": 143, "contact_atoms_over_3.6_angstrom_from_the_semiconductors": 93, "structure_from_the_learned_potential": {"lattice_angstrom": [[-2.173, 11.292, 0.0], [-8.692, -7.528, 0.0], [-4.0, 0.532, 41.611]], "species": ["Si", "Ni", "Ni", "Si", "Si", "Si", "Ni", "Ni", "Si", "Ni", "Si", "Ni", "Si", "Ni", "Ni", "Si", "Ni", "Si", "Si", "Si", "Si", "Ni", "Ni", "Ni", "Si", "Ni", "Ni", "Si", "Ni", "Si", "Se", "Ni", "Se", "Se", "Se", "Se", "Se", "Se", "Se", "Cd", "Cd", "Cd", "Cd", "Cd", "Cd", "Cd", "Se", "Se", "Se", "Se", "Se", "Se", "Se", "Cd", "Cd", "Cd", "Cd", "Cd", "Cd", "Cd", "Se", "Se", "Se", "Se", "Se", "Se", "Se", "Cd", "Cd", "Cd", "Cd", "Cd", "Cd", "Cd", "Se", "Se", "Se", "Se", "Se", "Se", "Se", "Cd", "Cd", "Cd", "Cd", "Cd", "Cd", "Cd", "Se", "Se", "Se", "Se", "Se", "Se", "Se", "Cd", "Cd", "Cd", "Cd", "Cd", "Cd", "Cd", "Se", "Se", "Se", "Se", "Se", "Se", "Se", "Cd", "Cd", "Cd", "Cd", "Cd", "Cd", "Cd", "Se", "Se", "Se", "Se", "Se", "Se", "Se", "Cd", "Cd", "Cd", "Cd", "Cd", "Cd", "Cd", "Se", "Se", "Se", "Se", "Se", "Se", "Se", "Se", "Si", "Si", "Si", "Si", "Si", "Ni", "Ni", "Ni", "Ni", "Ni", "Ni", "Si", "Ni", "Ni", "Si", "Si", "Ni", "Ni", "Si", "Ni", "Ni", "Si", "Si", "Si", "Si", "Ni", "Si", "Si", "Si", "Ni", "Ni", "Ni", "Si", "Si", "Si", "Si", "Si", "Si", "Si", "Si", "Ni", "Ni", "Ni", "Ni", "Ni", "Ni", "Ni", "Ni", "Ni", "Ni", "Ni", "Ni", "Ni", "Ni", "Ni", "Ni", "Si", "Si", "Si", "Si", "Si", "Si", "Si", "Si", "Si", "Si", "Si", "Si", "Si", "Si", "Si", "Si", "Ni", "Ni", "Ni", "Ni", "Ni", "Ni", "Ni", "Ni", "Ni", "Ni", "Ni", "Ni", "Ni", "Ni", "Ni", "Ni", "Si", "Si", "Si", "Si", "Si", "Si", "Si", "Si", "Si", "Si", "Si", "Si", "Si", "Si", "Si", "Si", "Ni", "Ni", "Ni", "Ni", "Ni", "Ni", "Ni", "Ni"], "cartesian_positions_angstrom": [[-4.63, 3.889, -16.611], [-7.97, -4.364, -16.642], [-6.88, 3.146, -16.579], [-4.797, 7.227, -16.496], [-9.11, 3.325, -16.48], [-5.815, -0.409, -16.464], [-4.734, 1.656, -16.499], [-2.494, 6.941, -16.466], [-5.678, -3.602, -16.453], [-3.678, 9.25, -16.412], [-8.933, 0.175, -16.413], [-8.007, 5.434, -16.401], [-1.534, 3.259, -16.348], [-9.127, -2.094, -16.368], [-3.556, -0.591, -16.322], [-1.309, 0.253, -16.289], [-4.259, 5.548, -15.208], [-6.314, 4.683, -14.976], [-7.55, -2.816, -14.962], [-7.538, -5.877, -14.966], [-6.423, 1.622, -14.933], [-5.43, -2.021, -14.892], [-6.36, 6.96, -14.858], [-8.637, 1.752, -14.838], [-2.104, 5.278, -14.845], [-3.251, 3.251, -14.842], [-7.394, -0.498, -14.825], [-3.191, -2.249, -14.74], [-10.573, 3.378, -14.773], [-3.267, 0.978, -14.685], [-2.208, 8.536, -14.684], [-1.106, 1.794, -14.539], [-5.287, 3.033, -13.316], [-7.954, -4.344, -13.174], [-6.178, -0.958, -12.754], [-9.054, 2.784, -12.68], [-2.423, -1.881, -12.541], [-1.788, 5.73, -12.546], [-6.471, 6.416, -12.521], [-0.682, 0.198, -12.243], [-8.618, 0.162, -12.173], [-2.086, 2.892, -12.173], [-3.938, 0.403, -12.09], [-3.992, 6.948, -11.718], [-7.105, 4.077, -11.527], [-6.011, -3.229, -11.456], [-0.08, 0.038, -9.52], [-8.695, 0.021, -9.447], [-4.308, 0.033, -9.431], [-2.192, 3.69, -9.5], [-4.248, 7.481, -9.145], [-6.557, -3.717, -9.009], [-6.568, 3.732, -9.05], [-8.819, -5.092, -8.406], [-2.054, 6.159, -8.409], [-6.52, -1.096, -8.402], [-8.867, 2.482, -8.418], [-2.158, -1.21, -8.421], [-4.265, 2.476, -8.398], [-6.476, 6.299, -8.377], [-8.692, -5.018, -5.757], [-2.173, 6.273, -5.757], [-6.519, -1.255, -5.757], [-8.692, 2.509, -5.757], [-2.173, -1.255, -5.757], [-4.346, 2.509, -5.757], [-6.519, 6.273, -5.757], [-6.519, -3.764, -4.877], [-8.692, 0.0, -4.877], [-4.346, 0.0, -4.877], [-6.519, 3.764, -4.877], [0.0, 0.0, -4.877], [-2.173, 3.764, -4.877], [-4.346, 7.528, -4.877], [-6.519, -3.764, -2.212], [-8.692, 0.0, -2.212], [-4.346, 0.0, -2.212], [-6.519, 3.764, -2.212], [0.0, 0.0, -2.212], [-2.173, 3.764, -2.212], [-4.346, 7.528, -2.212], [-8.692, -5.018, -1.332], [-2.173, 6.273, -1.332], [-6.519, -1.255, -1.332], [-8.692, 2.509, -1.332], [-2.173, -1.255, -1.332], [-4.346, 2.509, -1.332], [-6.519, 6.273, -1.332], [-8.692, -5.018, 1.332], [-2.173, 6.273, 1.332], [-6.519, -1.255, 1.332], [-8.692, 2.509, 1.332], [-2.173, -1.255, 1.332], [-4.346, 2.509, 1.332], [-6.519, 6.273, 1.332], [-6.519, -3.764, 2.212], [-8.692, 0.0, 2.212], [-4.346, 0.0, 2.212], [-6.519, 3.764, 2.212], [0.0, 0.0, 2.212], [-2.173, 3.764, 2.212], [-4.346, 7.528, 2.212], [-6.519, -3.764, 4.877], [-8.692, 0.0, 4.877], [-4.346, 0.0, 4.877], [-6.519, 3.764, 4.877], [0.0, 0.0, 4.877], [-2.173, 3.764, 4.877], [-4.346, 7.528, 4.877], [-8.692, -5.018, 5.757], [-2.173, 6.273, 5.757], [-6.519, -1.255, 5.757], [-8.692, 2.509, 5.757], [-2.173, -1.255, 5.757], [-4.346, 2.509, 5.757], [-6.519, 6.273, 5.757], [-8.734, -5.019, 8.449], [-2.207, 6.33, 8.45], [-6.464, -1.163, 8.44], [-8.696, 2.559, 8.429], [-2.159, -1.248, 8.434], [-4.366, 2.475, 8.436], [-6.617, 6.274, 8.422], [-4.447, 7.53, 9.198], [-2.238, 3.802, 9.185], [-6.609, -3.674, 9.208], [-8.67, 0.043, 9.227], [-6.529, 3.772, 9.3], [-0.028, 0.014, 9.388], [-4.24, 0.041, 9.508], [-2.247, 0.273, 11.762], [-9.537, 3.912, 11.798], [-5.479, 3.966, 11.791], [-1.765, 3.851, 11.86], [-6.27, -3.459, 11.882], [-9.274, 0.401, 11.896], [-4.764, 7.56, 11.913], [-5.843, 0.136, 11.93], [-2.766, 2.1, 13.278], [-5.958, 5.809, 13.326], [-6.977, -1.624, 13.373], [-10.359, 2.249, 13.385], [-7.431, 1.373, 13.384], [-2.762, 7.59, 13.374], [-8.207, -3.731, 13.398], [-5.091, 2.227, 13.396], [-7.218, 3.66, 13.439], [-3.964, -0.088, 13.471], [-1.752, -1.388, 13.516], [-3.849, -2.35, 13.546], [-6.015, -5.149, 13.55], [-9.224, -1.331, 13.563], [-8.163, -6.009, 13.58], [-2.651, 5.3, 13.567], [-1.189, 2.184, 14.998], [-4.41, 5.887, 15.016], [-5.515, 3.782, 15.065], [-8.781, 2.245, 15.082], [-5.478, -1.564, 15.095], [-0.899, 4.486, 15.105], [-4.184, 8.222, 15.117], [-2.294, 0.115, 15.129], [-8.555, 4.514, 15.124], [-3.212, 3.679, 15.12], [-5.357, 0.742, 15.14], [-9.894, 0.17, 15.147], [-6.604, -3.621, 15.149], [-6.471, 7.421, 15.145], [-7.589, -0.054, 15.164], [-2.177, 11.252, 15.18], [-7.068, -1.66, 16.802], [-2.727, 2.098, 16.779], [-10.34, 2.106, 16.801], [-5.964, 5.835, 16.782], [-7.24, 1.51, 16.797], [-2.897, 5.264, 16.778], [-8.332, -5.994, 16.798], [-3.961, -2.275, 16.795], [-9.335, -1.463, 16.793], [-4.986, 2.295, 16.82], [-1.731, -1.473, 16.809], [-6.059, -5.225, 16.806], [-8.186, -3.754, 16.836], [-3.856, -0.013, 16.817], [-2.763, 7.518, 16.833], [-7.099, 3.758, 16.792], [-8.742, 2.237, 18.476], [-4.392, 5.986, 18.478], [-1.141, 2.233, 18.479], [-5.474, -1.532, 18.472], [-7.593, -0.062, 18.458], [-3.245, 3.697, 18.452], [-2.157, 11.235, 18.454], [-6.498, 7.452, 18.458], [-9.842, 0.14, 18.475], [-5.502, 3.897, 18.472], [-2.241, 0.134, 18.469], [-6.571, -3.626, 18.479], [-1.023, 4.495, 18.466], [-5.362, 0.727, 18.472], [-4.275, 8.248, 18.476], [-8.608, 4.494, 18.466], [-7.082, -1.656, 20.13], [-2.759, 2.106, 20.131], [-10.344, 2.107, 20.142], [-6.003, 5.857, 20.138], [-7.231, 1.498, 20.136], [-2.89, 5.253, 20.146], [-8.309, -6.03, 20.132], [-3.971, -2.269, 20.136], [-9.338, -1.469, 20.125], [-5.0, 2.295, 20.139], [-1.734, -1.471, 20.137], [-6.079, -5.236, 20.141], [-8.185, -3.762, 20.135], [-3.848, -0.006, 20.133], [-2.754, 7.523, 20.14], [-7.103, 3.758, 20.146], [-8.731, 2.224, 21.812], [-4.405, 5.995, 21.796], [-1.147, 2.232, 21.762], [-5.476, -1.526, 21.797], [-7.581, -0.067, 21.801], [-3.247, 3.698, 21.848], [-2.166, 11.225, 21.807], [-6.506, 7.458, 21.808], [-9.832, 0.121, 21.797], [-5.5, 3.889, 21.817], [-2.256, 0.117, 21.808], [-6.576, -3.61, 21.796], [-1.014, 4.495, 21.789], [-5.35, 0.735, 21.813], [-4.278, 8.249, 21.803], [-8.608, 4.486, 21.814], [-7.061, -1.6, 23.498], [-2.724, 2.049, 23.458], [-10.345, 2.063, 23.444], [-5.994, 5.866, 23.506], [-7.2, 1.451, 23.512], [-2.886, 5.311, 23.448], [-8.353, -5.984, 23.431], [-3.984, -2.266, 23.486], [-9.331, -1.469, 23.468], [-5.002, 2.276, 23.51], [-1.744, -1.493, 23.476], [-6.084, -5.215, 23.451], [-8.194, -3.738, 23.432], [-3.865, -0.01, 23.49], [-2.752, 7.53, 23.461], [-7.086, 3.735, 23.471]]}, "structure_relaxed_in_r2scan": {"lattice_angstrom": [[-2.173, 11.292, 0.0], [-8.692, -7.528, 0.0], [-3.986, 0.531, 41.662]], "species": ["Si", "Ni", "Ni", "Si", "Si", "Si", "Ni", "Ni", "Si", "Ni", "Si", "Ni", "Si", "Ni", "Ni", "Si", "Ni", "Si", "Si", "Si", "Si", "Ni", "Ni", "Ni", "Si", "Ni", "Ni", "Si", "Ni", "Si", "Se", "Ni", "Se", "Se", "Se", "Se", "Se", "Se", "Se", "Cd", "Cd", "Cd", "Cd", "Cd", "Cd", "Cd", "Se", "Se", "Se", "Se", "Se", "Se", "Se", "Cd", "Cd", "Cd", "Cd", "Cd", "Cd", "Cd", "Se", "Se", "Se", "Se", "Se", "Se", "Se", "Cd", "Cd", "Cd", "Cd", "Cd", "Cd", "Cd", "Se", "Se", "Se", "Se", "Se", "Se", "Se", "Cd", "Cd", "Cd", "Cd", "Cd", "Cd", "Cd", "Se", "Se", "Se", "Se", "Se", "Se", "Se", "Cd", "Cd", "Cd", "Cd", "Cd", "Cd", "Cd", "Se", "Se", "Se", "Se", "Se", "Se", "Se", "Cd", "Cd", "Cd", "Cd", "Cd", "Cd", "Cd", "Se", "Se", "Se", "Se", "Se", "Se", "Se", "Cd", "Cd", "Cd", "Cd", "Cd", "Cd", "Cd", "Se", "Se", "Se", "Se", "Se", "Se", "Se", "Se", "Si", "Si", "Si", "Si", "Si", "Ni", "Ni", "Ni", "Ni", "Ni", "Ni", "Si", "Ni", "Ni", "Si", "Si", "Ni", "Ni", "Si", "Ni", "Ni", "Si", "Si", "Si", "Si", "Ni", "Si", "Si", "Si", "Ni", "Ni", "Ni", "Si", "Si", "Si", "Si", "Si", "Si", "Si", "Si", "Ni", "Ni", "Ni", "Ni", "Ni", "Ni", "Ni", "Ni", "Ni", "Ni", "Ni", "Ni", "Ni", "Ni", "Ni", "Ni", "Si", "Si", "Si", "Si", "Si", "Si", "Si", "Si", "Si", "Si", "Si", "Si", "Si", "Si", "Si", "Si", "Ni", "Ni", "Ni", "Ni", "Ni", "Ni", "Ni", "Ni", "Ni", "Ni", "Ni", "Ni", "Ni", "Ni", "Ni", "Ni", "Si", "Si", "Si", "Si", "Si", "Si", "Si", "Si", "Si", "Si", "Si", "Si", "Si", "Si", "Si", "Si", "Ni", "Ni", "Ni", "Ni", "Ni", "Ni", "Ni", "Ni"], "cartesian_positions_angstrom": [[-4.64, 3.901, -16.622], [-7.959, -4.347, -16.69], [-6.901, 3.153, -16.574], [-4.801, 7.224, -16.487], [-9.137, 3.356, -16.508], [-5.84, -0.397, -16.495], [-4.742, 1.668, -16.532], [-2.5, 6.933, -16.47], [-5.669, -3.581, -16.475], [-3.66, 9.249, -16.45], [-8.921, 0.175, -16.439], [-8.039, 5.46, -16.428], [-1.503, 3.251, -16.393], [-9.125, -2.083, -16.39], [-3.566, -0.604, -16.406], [-1.31, 0.226, -16.361], [-4.28, 5.533, -15.22], [-6.346, 4.727, -15.005], [-7.525, -2.784, -14.995], [-7.577, -5.84, -14.98], [-6.398, 1.648, -14.922], [-5.415, -1.997, -14.942], [-6.362, 6.985, -14.862], [-8.623, 1.795, -14.907], [-2.122, 5.25, -14.873], [-3.229, 3.224, -14.941], [-7.38, -0.463, -14.823], [-3.196, -2.223, -14.766], [-10.584, 3.389, -14.775], [-3.3, 0.949, -14.751], [-2.146, 8.522, -14.722], [-1.153, 1.734, -14.672], [-5.23, 2.923, -13.243], [-7.917, -4.293, -13.199], [-6.192, -0.989, -12.774], [-9.073, 2.76, -12.694], [-2.392, -1.848, -12.598], [-1.83, 5.676, -12.558], [-6.456, 6.415, -12.495], [-0.679, 0.258, -12.198], [-8.648, 0.117, -12.212], [-2.021, 2.824, -12.166], [-3.96, 0.433, -12.122], [-3.992, 6.97, -11.738], [-7.085, 4.041, -11.587], [-6.036, -3.249, -11.459], [-0.039, 0.015, -9.469], [-8.685, 0.014, -9.455], [-4.308, 0.027, -9.428], [-2.189, 3.709, -9.453], [-4.239, 7.486, -9.154], [-6.546, -3.722, -8.993], [-6.556, 3.73, -9.079], [-8.815, -5.091, -8.416], [-2.044, 6.165, -8.414], [-6.512, -1.101, -8.414], [-8.83, 2.469, -8.425], [-2.155, -1.212, -8.438], [-4.268, 2.474, -8.411], [-6.464, 6.287, -8.39], [-8.692, -5.018, -5.757], [-2.173, 6.273, -5.757], [-6.519, -1.255, -5.757], [-8.692, 2.509, -5.757], [-2.173, -1.255, -5.757], [-4.346, 2.509, -5.757], [-6.519, 6.273, -5.757], [-6.519, -3.764, -4.877], [-8.692, 0.0, -4.877], [-4.346, 0.0, -4.877], [-6.519, 3.764, -4.877], [0.0, 0.0, -4.877], [-2.173, 3.764, -4.877], [-4.346, 7.528, -4.877], [-6.519, -3.764, -2.212], [-8.692, 0.0, -2.212], [-4.346, 0.0, -2.212], [-6.519, 3.764, -2.212], [0.0, 0.0, -2.212], [-2.173, 3.764, -2.212], [-4.346, 7.528, -2.212], [-8.692, -5.018, -1.332], [-2.173, 6.273, -1.332], [-6.519, -1.255, -1.332], [-8.692, 2.509, -1.332], [-2.173, -1.255, -1.332], [-4.346, 2.509, -1.332], [-6.519, 6.273, -1.332], [-8.692, -5.018, 1.332], [-2.173, 6.273, 1.332], [-6.519, -1.255, 1.332], [-8.692, 2.509, 1.332], [-2.173, -1.255, 1.332], [-4.346, 2.509, 1.332], [-6.519, 6.273, 1.332], [-6.519, -3.764, 2.212], [-8.692, 0.0, 2.212], [-4.346, 0.0, 2.212], [-6.519, 3.764, 2.212], [0.0, 0.0, 2.212], [-2.173, 3.764, 2.212], [-4.346, 7.528, 2.212], [-6.519, -3.764, 4.877], [-8.692, 0.0, 4.877], [-4.346, 0.0, 4.877], [-6.519, 3.764, 4.877], [0.0, 0.0, 4.877], [-2.173, 3.764, 4.877], [-4.346, 7.528, 4.877], [-8.692, -5.018, 5.757], [-2.173, 6.273, 5.757], [-6.519, -1.255, 5.757], [-8.692, 2.509, 5.757], [-2.173, -1.255, 5.757], [-4.346, 2.509, 5.757], [-6.519, 6.273, 5.757], [-8.819, -5.031, 8.429], [-2.242, 6.338, 8.42], [-6.474, -1.207, 8.414], [-8.751, 2.538, 8.412], [-2.185, -1.251, 8.412], [-4.426, 2.442, 8.413], [-6.668, 6.256, 8.402], [-4.499, 7.529, 9.177], [-2.332, 3.814, 9.164], [-6.689, -3.715, 9.22], [-8.669, 0.009, 9.201], [-6.587, 3.752, 9.292], [-0.078, 0.015, 9.435], [-4.252, 0.016, 9.537], [-2.22, 0.248, 11.784], [-9.559, 3.899, 11.807], [-5.537, 3.936, 11.78], [-1.965, 3.882, 11.829], [-6.296, -3.511, 11.861], [-9.239, 0.334, 11.848], [-4.803, 7.554, 11.873], [-5.786, 0.083, 11.911], [-2.81, 2.093, 13.263], [-5.958, 5.823, 13.312], [-6.98, -1.631, 13.409], [-10.361, 2.298, 13.463], [-7.495, 1.351, 13.392], [-2.677, 7.689, 13.304], [-8.14, -3.702, 13.45], [-5.177, 2.147, 13.307], [-7.234, 3.646, 13.447], [-3.954, -0.067, 13.466], [-1.723, -1.35, 13.64], [-3.772, -2.326, 13.581], [-5.995, -5.171, 13.578], [-9.222, -1.334, 13.588], [-8.165, -5.978, 13.583], [-2.671, 5.374, 13.563], [-1.201, 2.209, 14.981], [-4.44, 5.827, 14.998], [-5.504, 3.69, 15.03], [-8.764, 2.268, 15.111], [-5.449, -1.559, 15.111], [-0.898, 4.503, 15.094], [-4.121, 8.161, 15.092], [-2.3, 0.159, 15.151], [-8.566, 4.532, 15.135], [-3.181, 3.707, 15.148], [-5.359, 0.764, 15.133], [-9.878, 0.175, 15.127], [-6.561, -3.634, 15.147], [-6.432, 7.417, 15.158], [-7.571, -0.052, 15.18], [-2.17, 11.286, 15.23], [-7.037, -1.658, 16.798], [-2.697, 2.114, 16.779], [-10.306, 2.108, 16.809], [-5.929, 5.803, 16.767], [-7.226, 1.498, 16.806], [-2.897, 5.28, 16.779], [-8.319, -5.975, 16.818], [-3.939, -2.285, 16.79], [-9.308, -1.449, 16.791], [-4.963, 2.298, 16.836], [-1.708, -1.47, 16.784], [-6.024, -5.216, 16.817], [-8.172, -3.745, 16.842], [-3.852, -0.016, 16.824], [-2.733, 7.527, 16.854], [-7.097, 3.739, 16.792], [-8.726, 2.251, 18.504], [-4.381, 5.997, 18.5], [-1.13, 2.254, 18.502], [-5.456, -1.517, 18.484], [-7.585, -0.06, 18.475], [-3.236, 3.707, 18.455], [-2.149, 11.243, 18.45], [-6.485, 7.449, 18.448], [-9.832, 0.147, 18.489], [-5.508, 3.891, 18.479], [-2.238, 0.133, 18.461], [-6.56, -3.621, 18.48], [-1.008, 4.525, 18.466], [-5.344, 0.744, 18.49], [-4.252, 8.268, 18.469], [-8.577, 4.509, 18.473], [-7.061, -1.65, 20.145], [-2.74, 2.116, 20.147], [-10.32, 2.126, 20.163], [-5.984, 5.866, 20.148], [-7.228, 1.492, 20.16], [-2.879, 5.246, 20.155], [-8.297, -6.039, 20.137], [-3.962, -2.284, 20.135], [-9.321, -1.459, 20.137], [-4.982, 2.303, 20.166], [-1.716, -1.464, 20.14], [-6.06, -5.228, 20.158], [-8.171, -3.767, 20.141], [-3.834, -0.013, 20.141], [-2.74, 7.525, 20.161], [-7.093, 3.756, 20.177], [-8.715, 2.243, 21.849], [-4.386, 6.012, 21.802], [-1.126, 2.247, 21.77], [-5.462, -1.52, 21.81], [-7.573, -0.064, 21.838], [-3.239, 3.703, 21.872], [-2.159, 11.234, 21.832], [-6.499, 7.461, 21.82], [-9.828, 0.129, 21.82], [-5.492, 3.907, 21.84], [-2.25, 0.118, 21.819], [-6.578, -3.616, 21.821], [-0.984, 4.516, 21.807], [-5.339, 0.74, 21.826], [-4.272, 8.279, 21.818], [-8.6, 4.514, 21.845], [-7.032, -1.628, 23.519], [-2.69, 2.052, 23.476], [-10.335, 2.077, 23.48], [-5.965, 5.878, 23.537], [-7.178, 1.452, 23.544], [-2.86, 5.321, 23.466], [-8.352, -5.983, 23.484], [-3.977, -2.282, 23.516], [-9.303, -1.451, 23.486], [-4.977, 2.284, 23.506], [-1.732, -1.479, 23.506], [-6.058, -5.202, 23.491], [-8.179, -3.735, 23.463], [-3.855, -0.012, 23.497], [-2.751, 7.538, 23.464], [-7.071, 3.733, 23.489]]}}], "notes_on_the_results": {"notes": ["in cells 1, 2 and 3 the two interfaces together are rich in the semiconductor's anions, as the search could choose among a face's endings and add atoms; a real contact with fewer to draw on could have another barrier", "at electron barriers under 0.16 eV the Fermi level is inside r²SCAN's own conduction band, whose electrons may hold the barrier up", "the search could add or remove atoms at the chemical potentials given, as if from a reservoir, and the interface energy includes what that gained; had the two crystals been their only source, with pure elements left over, the same cells would give 2.07 J/m², or less if those elements reacted in turn", "the calculated gap is 0.2 to 0.4 eV narrower than the measured one"]}, "run_times": ["structure search with the learned potential PET-MAD, 4 runs (182 to 261 atoms): 1,124 to 1,435 s each on 16 vCPUs (AMD EPYC).", "r²SCAN relaxation in our DFT code, 2 runs (250 to 261 atoms): 536 to 558 s each on 60 vCPUs (Intel Xeon).", "r²SCAN single point in our DFT code (261 atoms): 4,145 s on 60 vCPUs (AMD EPYC).", "r²SCAN relaxation in our DFT code (200 atoms): 490 s on 16 vCPUs (AMD EPYC).", "r²SCAN single point in our DFT code, 2 runs (200 to 250 atoms): 231 to 748 s each on 60 vCPUs (AMD EPYC)."]}